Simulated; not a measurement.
{"formula": "Mn2GeS4", "space_group": "Fd-3m", "property": "magnetic ground state among collinear orders", "method": {"name": "r²SCAN", "program": "dft", "known_error": "On metals of V to Ni other than oxides and halides in our tests, it told rightly whether a magnet has a net moment or is an antiferromagnet in 82 of 96, made strong magnets' net moments 14% too large on average, and gave moments to 13 of 22 that have no magnetic order. Its competing phases and elements may have used any of our builds. Put on one zero, their energies agreed within 0.13 meV per atom in nine of ten, but about one magnetic run in fifty ended in another state."}, "notes": ["The moments are spins alone, and a site's is that within a sphere whose radius is about 0.4 of its atom's shortest bond.", "Plain r²SCAN's moments in the antiferromagnetic metals that we tested were about right where the measured ones are large, but 1 to 2 μB too high where those are about 2 μB or less. Plain r²SCAN also gives moments, small or large, to many metals that have no magnetic order."], "caution": "Some of these results are doubtful; see the notes after them.", "values": {"magnetic_order": "antiferromagnetic", "kind_of_order_is_decided_in_this_method": true, "net_moment_μB_per_formula_unit": 0.0, "site_moments_μB": {"Mn": [4.25, -4.25]}, "list_of_orders": [{"order": "the ground state's order (spins opposed in 2/3 of the Mn–Mn pairs at 3.64 Å and 1/3 at 6.30 Å)", "energy_meV_per_magnetic_atom": -39}, {"order": "spins opposed in 1/3 of the Mn–Mn pairs at 3.64 Å and 2/3 at 6.30 Å", "energy_meV_per_magnetic_atom": -30}, {"order": "spins opposed in 2/3 of the Mn–Mn pairs at 3.64 Å and 2/3 at 6.30 Å", "energy_meV_per_magnetic_atom": -19.4}, {"order": "spins opposed in half of the Mn–Mn pairs at 3.64 Å and half at 6.30 Å", "energy_meV_per_magnetic_atom": -16.5}, {"order": "parallel spins", "energy_meV_per_magnetic_atom": 0}]}, "structure": {"origin_choice": 2, "cell": {"a": 10.283}, "sites": [["Mn", "16c", 0, 0, 0], ["Ge", "8b", 0.375, 0.375, 0.375], ["S", "32e", 0.2475, 0.2475, 0.2475]], "relaxed_in": "r²SCAN", "starting_structure": "a calculated one from the Alexandria database"}, "ground_state": {"method": "r²SCAN", "program": "dft", "energy_above_hull_meV_per_atom": 74}, "notes_on_the_results": {"notes": ["By their coarse meshes of k-points, the list's energies can be several meV off.", "Another structure of this formula, in space group Pnma, lies 74 meV per atom below the crystal.", "Spins are opposed in 2/3 of the Mn–Mn pairs at 3.64 Å.", "This is the lowest state found from five collinear starts. The list's distances and energies, per Mn, are from rougher runs with fewer k-points, on the structure relaxed from parallel spins. With the full k-points, and relaxed only where that promised a gain, this state lies 37 meV per Mn below parallel spins. Relaxing this order promised next to no gain, so its structure is the one to which the parallel start relaxed.", "The ground state's bands, in r²SCAN, touch or overlap only slightly, and that functional can close a real gap."]}}